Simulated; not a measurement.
{"formula": "Ca8LaPd6", "space_group": "R-3", "property": "electric field gradients and quadrupole couplings", "method": {"name": "r²SCAN", "program": "our DFT code", "known_error": "In our tests on 74 crystals, 83 quadrupole couplings of various elements lay typically 10% from the measured ones, and within 25% four times in five, though small ones can be far off."}, "notes": ["The gradients are for atoms at rest. Vzz is the tensor's principal value of largest size. A coupling is the size of eQVzz/h, for the isotope's tabulated quadrupole moment Q (Stone, IAEA, INDC(NDS)-0833, 2021). A site's number counts its element's sites in the structure's order.", "The gradient at Pd is what is left of large parts that cancel. In our repeats of gradients over 0.3 × 10²¹ V/m² that passed our other checks, our DFT code's and VASP's sizes differed by over a quarter at 3 of 36 sites of Pd and 12 of 55 of Pt."], "caution": "Some of these results are doubtful; see the notes after them.", "structure": {"cell": {"a": 8.633, "c": 18.393}, "sites": [["Ca", "6c", 0, 0, 0.3455], ["Ca", "18f", 0.0134, 0.3112, 0.2203], ["La", "3a", 0, 0, 0], ["Pd", "18f", 0.0018, 0.323, 0.0513]], "relaxed_in": "r²SCAN", "starting_structure": "a calculated one from the Alexandria database"}, "values": {"sites": {"Ca1": {"Vzz_1e21_V_per_m2": 3.32, "asymmetry": 0.0, "isotope": "43Ca", "quadrupole_coupling_size_MHz": 3.27, "highest_NQR_line_MHz": 0.701}, "Ca2": {"Vzz_1e21_V_per_m2": -1.84, "asymmetry": 0.34, "isotope": "43Ca", "quadrupole_coupling_size_MHz": 1.81, "highest_NQR_line_MHz": 0.384}, "La": {"Vzz_1e21_V_per_m2": 3.9, "asymmetry": 0.0, "Vzz_axis": "along c", "isotope": "139La", "quadrupole_coupling_size_MHz": 19.4, "highest_NQR_line_MHz": 4.16}, "Pd": {"Vzz_1e21_V_per_m2": 7.01, "asymmetry": 0.48, "isotope": "105Pd", "quadrupole_coupling_size_MHz": 112, "highest_NQR_line_MHz": 32.2}}}, "ground_state": {"method": "r²SCAN", "program": "our DFT code", "energy_above_hull_meV_per_atom": 46, "magnetic_order": "none"}, "notes_on_the_results": {"notes": ["At Ca1, Ca2 and Pd, a coarser mesh of k-points may change the gradient by up to a quarter, or by 0.04 × 10²¹ V/m² where it is small."]}, "run_times": {"this_property": ["Our DFT code, r²SCAN single point with electric field gradients, 2 runs (15 atoms): 24 s (324 k-points) and 26 s (8×8×8 k-mesh) on 16 vCPUs (Intel Xeon)."]}}